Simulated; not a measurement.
{"formula": "TaAs2", "space_group": "C2/m", "property": "surface energy and work function", "of": {"face": "(2 0 -1)", "termination": "As, with As at 0.22 Å and Ta at 0.82 Å beneath it as cut"}, "method": {"name": "r²SCAN on a slab", "program": "dft", "known_error": "In our r²SCAN tests, work functions were 0.2 eV too low on average and up to 0.7 (37 faces of 16 crystals), and five elements' mean surface energies within 21% of measurement; compounds' are untested."}, "notes": ["The surface stress is rough: in our test on one face of a metal, it went from 0.8 to 1.9 N/m with the mesh and the thickness.", "The slab is bare and stoichiometric. A learned potential (PET-OMat) chose its cut and starting positions, from which r²SCAN relaxed it. A reconstruction may have been missed, and no other thickness was tried.", "The values leave out spin–orbit coupling."], "structure": {"cell": {"a": 9.365, "b": 3.417, "c": 7.799, "beta": 119.76}, "sites": [["Ta", "4i", 0.1574, 0, 0.1962], ["As", "4i", 0.1399, 0, 0.5279], ["As", "4i", 0.4055, 0, 0.1058]], "relaxed_in": "r²SCAN", "starting_structure": "a calculated one from the Materials Project", "slab": {"atoms": 18, "thickness_A": 13.9, "surface_cell": {"a": 3.42, "b": 7.03, "gamma": 75.9}}}, "values": {"surface_energy_J_per_m2": 1.18, "work_function_eV": 5.1, "tensile_surface_stress_averaged_over_directions_N_per_m": 1.4, "outer_atoms_move_out_from_slab_middle_A": {"As": 0.01}}, "ground_state": {"method": "r²SCAN", "program": "dft", "energy_above_hull_meV_per_atom": 0, "magnetic_order": "none"}, "notes_on_the_results": {"notes": ["The cut breaks 8.6 Ta–As (2.74 Å) and 4.3 As–As (2.43 Å) bonds per nm², besides 8.6 As–As (3.06 Å) contacts, for the two new faces together."]}, "run_times": {"this_property": ["The learned potential PET-OMat, first guess at the structure, which DFT may not use (6 atoms): 11 s on 4 vCPUs (AMD EPYC).", "The learned potential PET-OMat, screening and relaxations of candidate slabs, 3 runs (at most 112 atoms): from 16 s (1 face) to 3.1 min (13 faces) on 16 vCPUs (AMD EPYC), summing to 3.9 min.", "r²SCAN relaxation in a fixed cell, 3 runs (cell with vacuum): from 35 s (24 atoms, 55 k-points, 5 steps) to 58 s (18 atoms, 66 k-points, 5 steps) on 16 vCPUs (AMD EPYC), summing to 2.4 min.", "r²SCAN single point, 6 runs: from 20 s (6 atoms, 1,792 k-points) to 40 s (18 atoms, 128 k-points, cell with vacuum) on 16 vCPUs (AMD EPYC), summing to 3.2 min.", "Together these used 2.5 vCPU-hours.", "These runs were for 3 cuts of its faces together."]}}